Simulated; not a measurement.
{"formula": "CaAg2Sn", "space_group": "Pmmn", "property": "electric field gradients and quadrupole couplings", "method": {"name": "r²SCAN", "program": "dft", "known_error": "In our tests on 74 crystals, 83 quadrupole couplings of various elements lay typically 10% from the measured ones, and within 25% four times in five, though small ones can be far off."}, "notes": ["The gradients are for atoms at rest. Vzz is the tensor's principal value of largest size. A coupling is the size of eQVzz/h, for the isotope's tabulated quadrupole moment Q (Stone, IAEA, INDC(NDS)-0833, 2021).", "Spin–orbit coupling is left out, which can move the gradients at and beside Sn. In our tests it moved some heavy elements' by next to nothing, and Bi's in Bi₂Se₃ by over half."], "caution": "Some of these results are doubtful; see the notes after them.", "values": {"sites": {"Ca": {"Vzz_1e21_V_per_m2": -0.71, "asymmetry": 0.97, "isotope": "43Ca", "quadrupole_coupling_size_MHz": 0.701, "highest_NQR_line_MHz": 0.135}, "Ag": {"Vzz_1e21_V_per_m2": 10.7, "asymmetry": 0.16}, "Sn": {"Vzz_1e21_V_per_m2": -7.96, "asymmetry": 0.23}}}, "structure": {"origin_choice": 2, "cell": {"a": 4.855, "b": 6.541, "c": 5.717}, "sites": [["Ca", "2a", 0.25, 0.25, 0.1433], ["Ag", "4e", 0.25, 0.0231, 0.6323], ["Sn", "2b", 0.25, 0.75, 0.2329]], "relaxed_in": "r²SCAN", "starting_structure": "a calculated one from the Open Quantum Materials Database"}, "ground_state": {"method": "r²SCAN", "program": "dft", "energy_above_hull_meV_per_atom": 74, "magnetic_order": "none"}, "notes_on_the_results": {"notes": ["At Ag and Sn, a coarser mesh of k-points may change the gradient by up to a quarter, or by 0.04 × 10²¹ V/m² where it is small.", "Where the asymmetry is near 1, Vzz's sign and axis say little."]}, "run_times": {"this_property": ["r²SCAN single point with electric field gradients, 2 runs (8 atoms): 8 s (1,008 k-points) and 36 s (2,160 k-points) on 16 vCPUs."]}}